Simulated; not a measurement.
{"formula": "Y2RhSn2", "space_group": "C2/m", "property": "plasma frequency and Fermi velocity", "method": {"name": "r²SCAN", "program": "The DFT code and BoltzTraP2 26.3.1", "known_error": "In our tests on 28 metals, its plasma frequencies missed the measured ones by 13% in the median and were mostly too high, most of all in the magnets Fe and FeSn, at 1.7 and 2.6 times the measured."}, "notes": ["BoltzTraP2 interpolated the bands from 1876 irreducible k-points. The sums over the Fermi surface are at 300 K, without spin–orbit coupling. The plasma frequency is Drude's, unscreened. All electrons are taken to have one mean free path λ, which isn't calculated. Correlations that make electrons heavier are left out."], "structure": {"cell": {"a": 10.936, "b": 4.492, "c": 10.914, "beta": 116.15}, "sites": [["Y", "4i", -0.001, 0, 0.1693], ["Y", "4i", 0.1859, 0, 0.6247], ["Rh", "4i", 0.2776, 0, 0.1693], ["Sn", "4i", 0.3448, 0, 0.9477], ["Sn", "4i", 0.4716, 0, 0.618]], "relaxed_in": "r²SCAN", "starting_structure": "a calculated one from the Alexandria database"}, "values": {"plasma_frequency_eV": 2.81, "rms_fermi_velocity_1e5_m_per_s": 3.89, "resistivity_times_mean_free_path_1e-16_ohm_m2": 26.4, "lowest_plasma_frequency_eV": 2.23, "highest_plasma_frequency_eV": 3.43, "resistivity_times_mean_free_path_along_best_axis_1e-16_ohm_m2": 20.0, "resistivity_times_mean_free_path_along_worst_axis_1e-16_ohm_m2": 36.5}, "ground_state": {"method": "r²SCAN", "program": "dft", "energy_above_hull_meV_per_atom": 0, "magnetic_order": "none"}, "notes_on_the_results": {"notes": ["The plasma frequency is 3.43 eV along b, 2.64 at 18° from a and 2.23 at 18° from the normal to the ab plane, with a root mean square of 2.81. On their own k-mesh, these sums have 0.48 states per eV and atom at the Fermi level.", "The resistivity times λ is 20.0 × 10⁻¹⁶ Ω m² along b, 27.5 at 11° from [10−1] and 36.5 at 11° from [101], with a harmonic mean of 26.4."]}, "run_times": {"this_property": ["r²SCAN single point with band energies, 8 runs (10 atoms, 240 k-points): from 10 s (bands at 112 k-points) to 42 s (bands at 707 k-points) on 16 vCPUs (AMD EPYC), summing to 3.5 min.", "BoltzTraP2, band interpolation and Boltzmann transport, 4 runs (10 atoms, 7 bands): from 3 s (112 irreducible k-points) to 23 s (1,876 irreducible k-points) on 4 vCPUs (AMD EPYC), summing to 35 s.", "Together these used 58 vCPU-minutes."]}}